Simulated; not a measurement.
{"property": "how strain changes a hop's barrier", "host": "zinc-blende InP", "formula": "InP", "defect": "an interstitial B", "symbol": "B_i", "method": "Plane-wave PAW DFT, in a supercell of 256 sites with one k-point away from Γ, Gaussian smearing of 0.01 eV and no symmetry, at 0 K and without vibrations, dispersion or spin–orbit coupling. The starts are the lowest form and the highest saddle of the lowest path for long-range travel that a search with elastic bands had found in r²SCAN, without strain and with an older build. r²SCAN relaxed the atoms to 0.005 eV/Å without strain, and to 0.01 at each strain of the series. The saddle, to twice those forces, came from a minimum-mode search that tested its curvature and order once but not its ends, and was mostly followed by relaxations across that mode and our own Newton steps along it. HSE06 and PBEsol each moved the atoms again, without strain. Each method has its own lattice and elastic constants, and its cutoff's middle is 450 eV in r²SCAN, 390 eV in HSE06 and 390 eV in PBEsol. Each relaxed cell was searched for lower electronic states. A strained one starts from the unstrained structure and magnetic order, so another form may come lower under strain. Dipoles come from the stress less the perfect supercell's, averaged over the defect's own symmetry. Charged formation energies have Kumagai and Oba's correction, with r²SCAN's static permittivity and its slope in the strain. Their dipoles take the band edge's own slope, in place of the program's estimated offset. A barrier is a plain difference of energies.", "known_error": "This kind missed its check against measurements. The main methods missed five measured migration volumes, all small, by 93% of their mean size on average. Only one was in a host with a gap, germanium, where r²SCAN has the right sign but over twice the size. No saddle's anisotropy was checked. A migration volume can depend on the supercell's size, mostly in oxides and Ge. In r²SCAN a larger supercell changed 13 of 77 migration volumes by over 10% and 0.5 Å³, with a median of 19% among those. Ten of them were among the 32 in oxides, and two among the five in Ge.", "definitions": "Strain and stress are positive in tension. The conventional cell's a lies along x and its b in the plane of x and y, and tensors are listed as xx, yy, zz, yz, xz and xy. The elastic dipole is minus the formation energy's slope in the strain, with the atoms' chemical potentials fixed. The relaxation volume is that energy's slope in the pressure, where 1 Å³ is 6.24 meV/GPa. It's the crystal's change of volume at a fixed number of sites. An atom's listed neighbours are only its nearest, and may leave out bonds that are over about a tenth longer. A charged defect's values depend on where its electrons go, and have the Fermi level tied to the valence band's top unless they name the conduction band. Where a strain splits either edge, dipoles and slopes take its mean. The barrier is the saddle's energy over the lowest form's, which needn't lie beside it, and leaves out the defect's formation. The migration dipole is the saddle's less the mean over the lowest form's orientations, and a positive migration volume means that pressure raises the barrier. Under biaxial strain the crystal is a film on the named plane with a free face, and under uniaxial stress a bar along the named direction with free sides, both by linear elasticity. Slopes are for the printed orientation under each equivalent plane or direction. The series takes at each sign the one that lowers the energy most, as if the defect could turn, and does so for the form and the saddle separately, so it gives the easiest copy of this hop, which needn't be enough for long-range travel. The barrier's slopes hold only while a strain splits the lowest form's orientations by less than kT.", "notes": ["Another saddle on the path lay within 0.15 eV of this one, and could become the highest under strain.", "Another form lay within 0.15 eV of the lowest, and could fall below it under strain.", "Another path's top lay within 0.15 eV of this saddle, and could come lower under strain.", "This charge needn't be the stable one at a given Fermi level."], "host_crystal": {"space_group": "F-43m", "a_b_c_Å": {"r²SCAN": [5.907, 5.907, 5.907], "HSE06": [5.902, 5.902, 5.902], "PBEsol": [5.878, 5.878, 5.878]}, "volume_per_atom_Å3": {"r²SCAN": 25.76, "HSE06": 25.7, "PBEsol": 25.39}, "bulk_modulus_GPa": {"r²SCAN": 68, "HSE06": 69, "PBEsol": 67}, "elastic_constants_in_r²SCAN_GPa": {"C11": 98, "C12": 53, "C44": 46}, "band_gap_eV": {"r²SCAN": 1.03, "HSE06": 1.36, "PBEsol": 0.57}, "gap_under_pressure_meV_per_GPa": {"r²SCAN": 85.5, "HSE06": 88.5, "PBEsol": 80.2}}, "lowest_form": {"charge": 1, "net_spin_μB": 0, "structure_in_r²SCAN": {"point_group_within_0.04_Å": "3m", "in_words": "One B has 1 P at 1.73 Å and 1 In at 2.22 Å, and lies 0.58 Å from a site of P, which in the perfect crystal has 4 neighbours at a mean 2.56 Å. One P lies between the sites, with 1 B at 1.73 Å and 3 In at 2.69 Å. The host's other largest moves are In by 0.31 Å, In by 0.31 Å and In by 0.31 Å.", "nearest_atoms_Å": ["P -0.50 -0.50 -0.50", "B 0.50 0.50 0.50", "In 1.78 1.78 1.78", "In -1.50 -1.50 1.79", "In 1.79 -1.50 -1.50", "In -1.50 1.79 -1.50"]}, "Bader_charges_and_volumes_in_r²SCAN": "B -0.82 e and 21.2 Å³; P +0.01 e and 23.2 Å³; the perfect host's In +0.98 e and 21.6 Å³; the perfect host's P -0.98 e and 30.0 Å³", "elastic_dipole_eV": {"r²SCAN": [8.8, 8.8, 8.8, 1.9, 1.9, 1.9], "HSE06": [8.6, 8.6, 8.6, 1.7, 1.7, 1.7], "PBEsol": [6.8, 6.8, 6.8, 1.1, 1.1, 1.1]}, "relaxation_volume_Å3": {"r²SCAN": 20.6, "HSE06": 20.0, "PBEsol": 16.2}, "relaxation_volume_with_the_Fermi_level_at_the_conduction_band_Å3": {"r²SCAN": 34.3, "HSE06": 34.2, "PBEsol": 29.1}}, "saddle": {"charge": 1, "net_spin_μB": 0, "structure_in_r²SCAN": {"point_group_within_0.04_Å": "m", "in_words": "One B lies between the sites, with 2 P at 2.00 Å. The host's other largest moves are P by 0.31 Å and P by 0.31 Å.", "nearest_atoms_Å": ["B 0.00 0.00 0.00", "P -0.80 1.19 -1.40", "P -0.80 -1.40 1.19"]}, "Bader_charges_and_volumes_in_r²SCAN": "B +0.06 e and 12.1 Å³", "elastic_dipole_eV": {"r²SCAN": [5.9, 3.9, 3.9, 1.8, -0.7, -0.7], "HSE06": [5.3, 3.6, 3.6, 1.9, -0.7, -0.7], "PBEsol": [7.7, 4.3, 4.3, 2.1, 0.0, 0.0]}, "relaxation_volume_Å3": {"r²SCAN": 10.7, "HSE06": 9.7, "PBEsol": 13.0}, "relaxation_volume_with_the_Fermi_level_at_the_conduction_band_Å3": {"r²SCAN": 24.4, "HSE06": 23.9, "PBEsol": 25.9}}, "hop": {"largest_moves_between_its_ends": "B by (1.4, 0.3, 0.3) Å", "barrier_eV": {"r²SCAN": 0.76, "HSE06": 0.9, "PBEsol": 0.44}, "migration_dipole_eV": {"r²SCAN": [-2.9, -4.9, -4.9, 1.8, -0.7, -0.7], "HSE06": [-3.3, -5.0, -5.0, 1.9, -0.7, -0.7], "PBEsol": [1.0, -2.5, -2.5, 2.1, 0.0, 0.0]}, "migration_volume_Å3": {"r²SCAN": -9.9, "HSE06": -10.3, "PBEsol": -3.2}, "slopes_of_the_barrier": {"meV_per_%_of_biaxial_strain": {"(0 0 1), (0 1 0)": {"r²SCAN": 25, "HSE06": 29, "PBEsol": -13}, "(1 0 0)": {"r²SCAN": 66, "HSE06": 65, "PBEsol": 61}}, "meV_per_%_of_strain_under_uniaxial_stress": {"[1 1 0], [1 0 1]": {"r²SCAN": 19, "HSE06": 22, "PBEsol": -6}, "[1 -1 0], [1 0 -1]": {"r²SCAN": 5, "HSE06": 7, "PBEsol": -6}, "[0 1 1]": {"r²SCAN": 14, "HSE06": 13, "PBEsol": 9}, "[0 1 -1]": {"r²SCAN": 51, "HSE06": 52, "PBEsol": 51}}}, "classical_rates_with_an_assumed_prefactor_of_1e13_per_s": {"at_400_°C": {"log10_of_hops_per_s": {"r²SCAN": 7.3, "HSE06": 6.3, "PBEsol": 9.7}, "factor_at_1_GPa_of_pressure": {"r²SCAN": 2.9, "HSE06": 3.0, "PBEsol": 1.4}, "range_of_the_methods_in_decades": 3.4}}}, "agreement_of_the_methods": "Each of the defect's volumes and slopes has 3 methods. Of the 10 that aren't close to zero, they differ on the sign of 2 (the biaxial slope for the barrier on (0 0 1) and the uniaxial slope for the barrier on [1 1 0]), and their range is a median 23% of the largest size.", "series_in_r²SCAN": {"hydrostatic_pressure": {"volume_change_%": [-1.5, 0.0, 1.5], "pressure_GPa": [1.06, 0.0, -0.99], "lowest_form": {"mean_distance_from_B_to_its_1_nearest_P_Å": [1.73, 1.732, 1.733]}, "saddle": {"mean_distance_from_B_to_its_2_nearest_P_Å": [2.007, 2.002, 2.0]}, "barrier_eV": [0.699, 0.763, 0.825]}, "biaxial_strain_on_(0 0 1)_unless_another_is_named": {"strain_%": [-2.0, -1.0, 0.0, 1.0, 2.0], "stress_GPa": [-1.98, -0.96, 0.0, 0.9, 1.75], "volume_change_per_unit_strain": 0.91, "lowest_form": {"mean_distance_from_B_to_its_1_nearest_P_Å": [1.73, 1.731, 1.732, 1.732, 1.733]}, "saddle": {"plane": ["(1 0 0)", "(1 0 0)", null, "(0 0 1)", "(0 0 1)"], "mean_distance_from_B_to_its_2_nearest_P_Å": [2.001, 2.003, 2.002, 2.001, 1.992]}, "barrier_eV": [0.633, 0.698, 0.763, 0.788, 0.812]}, "uniaxial_stress_along_[1 1 0]_unless_another_is_named": {"strain_%": [-1.0, 0.0, 1.0], "stress_GPa": [-0.94, 0.0, 0.91], "volume_change_per_unit_strain": 0.45, "lowest_form": {"direction": ["[1 -1 0]", null, "[1 1 0]"], "mean_distance_from_B_to_its_1_nearest_P_Å": [1.732, 1.732, 1.732]}, "saddle": {"direction": ["[0 1 -1]", null, "[1 -1 0]"], "mean_distance_from_B_to_its_2_nearest_P_Å": [2.001, 2.002, 1.994]}, "barrier_eV": [0.731, 0.763, 0.788]}}, "run_times": ["r²SCAN relaxation and search for lower states of the perfect supercell, in the DFT code (256 atoms): 167 s on 32 vCPUs (AMD EPYC).", "r²SCAN relaxation and search for lower states, in the DFT code (257 atoms): 282 s on 32 vCPUs (AMD EPYC).", "r²SCAN relaxations and searches for lower states under strain of the perfect supercell, in the DFT code, 6 runs (256 atoms): 262 to 556 s each on 32 vCPUs (AMD EPYC).", "r²SCAN relaxations and searches for lower states under strain, in the DFT code (257 atoms): 2,134 s on 32 vCPUs (AMD EPYC).", "r²SCAN saddle search and search for lower states, in the DFT code (257 atoms): 1,636 s on 32 vCPUs (AMD EPYC).", "r²SCAN saddle searches and searches for lower states under strain, in the DFT code (257 atoms): 4,094 s on 32 vCPUs (AMD EPYC).", "HSE06 relaxation and search for lower states of the perfect supercell, in the DFT code (256 atoms): 72 s on one H200.", "HSE06 relaxation and search for lower states, in the DFT code (257 atoms): 67 s on one H200.", "HSE06 saddle search and search for lower states, in the DFT code (257 atoms): 91 s on one H200.", "PBEsol relaxation and search for lower states of the perfect supercell, in the DFT code (256 atoms): 129 s on 32 vCPUs (AMD EPYC).", "PBEsol relaxation and search for lower states, in the DFT code (257 atoms): 186 s on 32 vCPUs (AMD EPYC).", "PBEsol saddle search and search for lower states, in the DFT code (257 atoms): 1,104 s on 32 vCPUs (AMD EPYC)."]}